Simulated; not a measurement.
{"formula": "CaMg6NiO8", "space_group": "P4/mmm", "property": "magnetic ground state among collinear orders", "method": {"name": "r²SCAN+U (U = 2.4 eV on Ni)", "program": "dft", "known_error": "On oxides and halides with a U in our tests, it told rightly whether a magnet has a net moment or is an antiferromagnet in 158 of 184, missed measured ordered moments by 0.3 μB on average, and gave an order to 10 of 11 that really have none. Its competing phases and elements may have used any of our builds. Put on one zero, their energies agreed within 0.13 meV per atom in nine of ten, but about one magnetic run in fifty ended in another state."}, "notes": ["The moments are spins alone, and a site's is that within a sphere whose radius is about 0.4 of its atom's shortest bond.", "A label such as O4 counts that element's sites, in the structure's order.", "In our tests on oxides of divalent Mn or Ni, the gap in r²SCAN with a U was mostly too narrow, by up to 1.8 eV."], "caution": "Some of these results are doubtful; see the notes after them.", "structure": {"cell": {"a": 4.313, "c": 8.536}, "sites": [["Ca", "1a", 0, 0, 0], ["Mg", "1b", 0, 0, 0.5], ["Mg", "1d", 0.5, 0.5, 0.5], ["Mg", "4i", 0, 0.5, 0.2549], ["Ni", "1c", 0.5, 0.5, 0], ["O", "2e", 0, 0.5, 0.5], ["O", "2f", 0, 0.5, 0], ["O", "2g", 0, 0, 0.2647], ["O", "2h", 0.5, 0.5, 0.2506]], "relaxed_in": "r²SCAN+U (U = 2.4 eV on Ni)", "starting_structure": "a calculated one from the Materials Project"}, "values": {"magnetic_order": "antiferromagnetic", "kind_of_order_is_decided_in_this_method": true, "net_moment_μB_per_formula_unit": 0.0, "site_moments_μB": {"Ni": [1.67, -1.67], "O4": [0.04, -0.04]}, "list_of_orders": [{"order": "the ground state's order (spins opposed in all of the Ni–Ni pairs at 4.31 Å and all at 8.54 Å)", "energy_meV_per_magnetic_atom": -83}, {"order": "spins opposed in all of the Ni–Ni pairs at 4.31 Å and none at 8.54 Å", "energy_meV_per_magnetic_atom": -83}, {"order": "spins opposed in half of the Ni–Ni pairs at 4.31 Å and all at 8.54 Å", "energy_meV_per_magnetic_atom": -44}, {"order": "spins opposed in half of the Ni–Ni pairs at 4.31 Å and none at 8.54 Å", "energy_meV_per_magnetic_atom": -44}, {"order": "parallel spins", "energy_meV_per_magnetic_atom": 0}]}, "ground_state": {"method": "r²SCAN+U", "program": "dft", "energy_above_hull_meV_per_atom": 78}, "notes_on_the_results": {"notes": ["By their coarse meshes of k-points, the list's energies can be several meV off.", "Spins are opposed in all of the Ni–Ni pairs at 4.31 Å and in none at 6.10 Å. The spins form alternating (111) layers, 2.9 Å apart. The pairs that O bridges at over 140° are Ni–O–Ni at 4.31 Å (180°), all opposed.", "This is the lowest state found from seven collinear starts. The list's distances and energies, per Ni, are from rougher runs with fewer k-points, on the structure relaxed from parallel spins. With the full k-points, and relaxed only where that promised a gain, this state lies 83 meV per Ni below parallel spins. Relaxing this order promised next to no gain, so its structure is the one to which the parallel start relaxed. The list leaves out further states, from 0.0 up."]}}